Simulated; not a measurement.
{"formula": "TlNdSe2", "space_group": "R-3m", "property": "lattice thermal conductivity", "of": {"temperature_K": 600}, "method": {"name": "the phonons' Boltzmann equation with three-phonon, four-phonon and isotope scattering, and wave-like tunnelling between branches, on forces from r²SCAN+rVV10", "program": "Our DFT code, phono3py 4.13 and FourPhonon 1.3, with our own scripts for the force constants", "known_error": "In our tests near 300 K, some in PBEsol, crystals that were too anharmonic for this method or had imaginary modes came out at 0.3 to 4 times the measured value."}, "notes": ["The crystal is taken as perfectly ordered, and any mixing of its elements on one kind of site, as in a solid solution, would usually lower the conductivity, and greatly if their masses differ widely.", "Wavevectors q are in the reciprocal axes of the conventional cell.", "The vibrations are calculated without spin–orbit coupling, which can shift them with such heavy atoms.", "Our tests of these vibrations against measurement had no crystal with a partly filled 4f shell in the core.", "The remaining notes are on the crystal's structure and ground state.", "Nd is calculated as trivalent, with its 4f electrons held in the core, so their moment and levels are left out. Its PAW file is pslibrary's, regenerated with an added f projector that was set by agreement with VASP.", "The gap in r²SCAN+rVV10 is typically 20 to 30% too narrow, by our tests.", "The ground state's values with spin–orbit coupling are our DFT code's without it, plus the changes that VASP finds in r²SCAN, since our DFT code can't add it with our PAW files that hold 4f electrons in the core."], "caution": "Some of these results are doubtful; see the notes after them.", "values": {"conductivity_W_per_m_K": null}, "structure": {"cell": {"a": 4.277, "c": 23}, "sites": [["Tl", "3a", 0, 0, 0], ["Nd", "3b", 0, 0, 0.5], ["Se", "6c", 0, 0, 0.2379]], "relaxed_in": "r²SCAN+rVV10", "starting_structure": "a calculated one from the Materials Project"}, "ground_state": {"method": "r²SCAN+rVV10", "program": "our DFT code", "energy_above_hull_meV_per_atom": 0, "magnetic_order_without_4f_moments": "none"}, "notes_on_the_results": {"notes": ["The conductivity isn't settled, since in displacements as large as thermal motion's at 600 K the cubic forces are 30.6% of the harmonic ones, and we trust force constants of the lattice at rest only up to 30%. Its phonons' widths are on average 6.7% of their frequencies. The fitted force constants give no imaginary phonon.", "The solution itself came to 0.72 W/(m K), as a mean over directions. That and the figures below may be far off, and count as no values. In our tests, crystals that were too anharmonic mostly came out at 0.4 to 0.9 times their measured conductivities, but CuI at 4 times. The force constants were fitted to the forces in 108 randomly displaced supercells, with Born charges found by perturbation theory in our DFT code with r²SCAN.", "By direction, the solution came to 0.79 W/(m K) in the plane of a and b, and 0.58 along c.", "The heat capacity is 1.36 MJ/(m³ K). In displacements as large as classical thermal motion's, the cubic forces are 31% of the harmonic ones. The strongest bonds set that figure, which says little of a loosely held atom. Over all the modes, most of which carry little heat, the phonons' widths are on average 6.7% of their frequencies, and would be 3.4% without four-phonon scattering. Four-phonon collisions make 29% of the scattering of those that carry the heat.", "Half of the heat is carried by phonons below 34 cm⁻¹, and nine tenths below 141, in a spectrum that reaches 195. Half is carried by free paths of over 3.3 nm, in modes that hold 2.6% of the heat capacity. Half is carried by phonons that are faster than 1.6 km/s, and half by those that live longer than 2.6 ps. These medians follow whichever modes still carry the heat, so more scattering can raise them.", "By frequency, in steps of 20 cm⁻¹ from zero, the shares of the heat are 33, 20, 9, 13, 8, 1, 5 and 7%, with 3% above 160. By branch, counted from the lowest at each wavevector, the first 6 carry 23, 17, 16, 6, 13 and 9%, and the other 6 together 17%.", "These are the 8 modes with the largest shares of the heat on this mesh of 3,969 wavevectors, each with its number of equivalent wavevectors, its frequency, speed and lifetime, and their joint share: branch 3 at q = (1/21, 0, 0), ×6, 14 cm⁻¹, 3.3 km/s, 29 ps, 4.5%; branch 2 at q = (1/21, 0, 1/3), ×6, 11 cm⁻¹, 1.9 km/s, 72 ps, 3.5%; branch 1 at q = (0, 1/21, 1/3), ×6, 11 cm⁻¹, 1.7 km/s, 81 ps, 3.3%; branch 3 at q = (0, 0, 1/3), ×2, 15 cm⁻¹, 3.1 km/s, 48 ps, 2.8%; branch 2 at q = (1/21, 0, 0), ×6, 9 cm⁻¹, 2.1 km/s, 32 ps, 1.9%; branch 2 at q = (1/21, 1/21, 1/3), ×12, 16 cm⁻¹, 2.0 km/s, 19 ps, 1.8%; branch 3 at q = (0, 1/21, 1/3), ×6, 20 cm⁻¹, 3.0 km/s, 12 ps, 1.5%; branch 1 at q = (1/21, 0, 1/3), ×6, 10 cm⁻¹, 1.5 km/s, 46 ps, 1.4%. The modes nearest Γ also stand for the longer waves that the mesh misses, so their shares, and those of the lowest frequencies, depend on the mesh. The four-phonon rates are sampled at random, so the lifetime and share of a mode that is scattered mostly that way can be far off.", "It would be 49% higher without four-phonon scattering, the same with one isotope of each element, and 1% lower by relaxation times, which treat every collision as resisting the flow. Tunnelling between modes gives 14% of it, or 0.10 W/(m K), which is left out of the shares of the heat above. Our own correction for the longest sound waves, which phono3py's mesh samples poorly, gives 8% of the conductivity. In grains of 100 nm, whose walls scatter every phonon, it is 0.61 W/(m K), or 85% as much. That includes 0.10 W/(m K) of tunnelling, which was calculated again with the walls' scattering added to the modes' widths. Of the heat in those grains, tunnelling aside, half is carried below 53 cm⁻¹ and nine tenths below 145, and the lowest three branches carry 47%. With tunnelling, the conductivity within such a grain is 0.70 W/(m K) along a, 0.70 along b and 0.43 along c. Tunnelling isn't calculated again for the mean values without four-phonon scattering and with one isotope of each element, but is held at 0.10 W/(m K).", "By the fitted force constants, the lowest optical mode at Γ is 44 cm⁻¹, moving the atoms mostly perpendicular to c, with 59% of its kinetic energy on Tl, 25% on Nd and 16% on Se; and the lowest mode of the waves that double the cell, at q = (0, 0, 3/2), is 33 cm⁻¹, moving the atoms mostly perpendicular to c, with 99% of its kinetic energy on Tl. Under 40 cm⁻¹ the fit can be off by tens of cm⁻¹, and can hide a weak instability. A mode can be low because its atoms are heavy, so these shares needn't show which atom is held most loosely.", "At 600 K its phonons are strongly damped. Heat then also shifts their frequencies, which is left out, and can change the value by a third or more. The 4f levels of Nd, which scatter phonons and hold heat in a real crystal, are left out.", "A separate calculation of its harmonic spectrum, by frozen waves, found no imaginary mode at its own wavevectors."]}, "run_times": {"this_property": ["Drawing of randomly displaced supercells: 1 s on 4 vCPUs (Intel Xeon).", "Our DFT code, r²SCAN+rVV10 single point, 64 runs: from 8 s (20 atoms, 16 k-points) to 23 s (32 atoms, 18 k-points) on 16 vCPUs (AMD EPYC), summing to 14 min.", "Our DFT code, r²SCAN+rVV10 single point, 48 runs: from 8 s (16 atoms, 2×2×2 k-mesh) to 28 s (24 atoms, 8 k-points) on 4 vCPUs (AMD EPYC), summing to 14 min.", "Our DFT code, r²SCAN DFPT permittivity and Born charges with their ground state (4 atoms, 196 k-points, 256-point k-mesh for the field's response in a reduced basis, 2,160-point k-mesh for the sum of the electric susceptibility): 4.0 min on 4 vCPUs (AMD EPYC).", "phono3py and FourPhonon, phonon Boltzmann transport with three-phonon scattering and randomly sampled four-phonon processes, after a fit of force constants to given forces (4 atoms, 3,969 three-phonon q-points): 3.2 min on 16 vCPUs (Intel Xeon).", "Together these used 5.8 vCPU-hours."]}}